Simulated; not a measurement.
{"formula": "ScMnSb2", "space_group": "P4/nmm", "property": "electric field gradients and quadrupole couplings", "method": {"name": "r²SCAN", "program": "dft", "known_error": "In our tests on 74 crystals, none a known magnet or with a U, 83 quadrupole couplings lay typically 10% from the measured ones, but small ones can be far off, and in four salts with nearly degenerate d orbitals Fe's Mössbauer splittings were mostly 1.6 to 3 times too large."}, "notes": ["The gradients are for atoms at rest. Vzz is the tensor's principal value of largest size. A coupling is the size of eQVzz/h, for the isotope's tabulated quadrupole moment Q (Stone, IAEA, INDC(NDS)-0833, 2021). A site's number counts its element's sites in the structure's order.", "Spin–orbit coupling is left out, which can move the gradients at and beside Sb. In our tests it moved some heavy elements' by next to nothing, and Bi's in Bi₂Se₃ by over half.", "The gradients are those of the magnetic state, whose order, uneven filling of the orbitals or slight distortion can give a site a gradient or an asymmetry that the structure's symmetry forbids. Where it makes a site's atoms differ, the largest is given. An NQR line leaves out the hyperfine field of that order, which would split it.", "The remaining notes are on the crystal's structure and ground state.", "r²SCAN can give a metal moments that are too large, or that the real one lacks, and can choose the wrong order."], "caution": "Some of these results are doubtful; see the notes after them.", "structure": {"origin_choice": 2, "cell": {"a": 4.19, "c": 10.203}, "sites": [["Sc", "2c", 0.25, 0.25, 0.2742], ["Mn", "2a", 0.75, 0.25, 0], ["Sb", "2b", 0.75, 0.25, 0.5], ["Sb", "2c", 0.25, 0.25, 0.8181]], "relaxed_in": "r²SCAN", "starting_structure": "a calculated one from the Alexandria database"}, "values": {"sites": {"Sc": {"Vzz_1e21_V_per_m2": -1.22, "asymmetry": 0.0, "isotope": "45Sc", "quadrupole_coupling_size_MHz": 6.52, "highest_NQR_line_MHz": 1.4}, "Mn": {"Vzz_1e21_V_per_m2": -0.41, "asymmetry": 0.0, "isotope": "55Mn", "quadrupole_coupling_size_MHz": 3.27, "highest_NQR_line_MHz": 0.982}, "Sb1": {"Vzz_1e21_V_per_m2": -29.1, "asymmetry": 0.0, "Vzz_axis": "along c", "isotope": "121Sb", "quadrupole_coupling_size_MHz": 382, "highest_NQR_line_MHz": 115}, "Sb2": {"Vzz_1e21_V_per_m2": 4.27, "asymmetry": 0.0, "Vzz_axis": "along c", "isotope": "121Sb", "quadrupole_coupling_size_MHz": 56.1, "highest_NQR_line_MHz": 16.8}}}, "ground_state": {"method": "r²SCAN", "program": "dft", "energy_above_hull_meV_per_atom": 119, "magnetic_order": "antiferromagnetic", "kind_of_order_is_decided_in_this_method": false}, "notes_on_the_results": {"notes": ["At Sb2, a coarser mesh of k-points changes the gradient by 5%.", "By Löwdin's projections, Sb1's p orbital along the axis of Vzz holds 1.41 electrons, and the two across it 1.04 each on average; Sb2's p orbital along the axis of Vzz holds 1.36 electrons, and the two across it 1.39 each on average. These counts move charge from anions to cations, so they compare only between sites with like neighbours, and to about 0.03 electron. In our tests such counts followed large changes of a gradient, but not always those of about 10%.", "At Sc and Mn, a coarser mesh of k-points may change the gradient by up to a quarter, or by 0.04 × 10²¹ V/m² where it is small.", "The remaining notes are on the crystal's structure and ground state.", "The magnetic order is undecided, since the lowest states are too close to rank with confidence."]}, "run_times": {"this_property": ["r²SCAN single point with electric field gradients, 2 runs (16 atoms, spin-polarised): 41 s (288 k-points) and 46 s (512 k-points) on 16 vCPUs.", "r²SCAN single point (16 atoms, 288 k-points, spin-polarised): 22 s on 16 vCPUs (AMD EPYC).", "Together these used 29 vCPU-minutes."]}}